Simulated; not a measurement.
{"formula": "CsYTiS4", "space_group": "P2_1/m", "property": "refractive index and optical absorption", "method": {"name": "r²SCAN+rVV10 by independent particles, moved to HSE06's gap, without excitons, local fields, phonons or spin–orbit coupling", "program": "dft", "known_error": "In our tests on 54 crystals with direct gaps over 1.2 eV, it missed the refractive index measured below the gap by 3% on average, while Abbe numbers were about a quarter too high, and absorption near the edge was often only half the measured."}, "notes": ["The onsets share the error of HSE06's gap. In our tests on 150 semiconductors to which it gave 1 to 4 eV, HSE06 missed the measured gap by 0.3 eV on average, and was up to about 1 eV too narrow in ionic ones.", "Coordinates of k are in the reciprocal axes of the conventional cell.", "The remaining notes are on the crystal's structure and ground state.", "The gap in r²SCAN+rVV10 is typically 20 to 30% too narrow, by our tests."], "values": {"refractive_index_at_long_wavelengths": 2.26, "electronic_permittivity": 5.11, "refractive_index_at_589_nm": 2.4, "refractive_index_at_589_nm_by_polarisation": {"perpendicular to the ab plane": 2.35, "along b": 2.38, "along a": 2.49}, "birefringence_at_long_wavelengths": 0.103, "birefringence_at_589_nm": 0.141, "abbe_number": 11, "onset_of_direct_absorption_at_1_per_μm_eV": 3.25, "onset_above_band_gap_eV": 0.16, "onset_of_direct_absorption_at_10_per_μm_eV": 3.38, "direct_absorption_at_589_nm_per_μm": 0, "efficiency_of_an_ideal_solar_cell_0.5_μm_thick_by_direct_absorption_percent": 2.6}, "structure": {"cell": {"a": 6.542, "b": 6.748, "c": 9.426, "beta": 109.59}, "sites": [["Cs", "2e", 0.2373, 0.25, 0.4424], ["Y", "2e", 0.2846, 0.25, 0.9556], ["Ti", "2e", 0.7267, 0.25, 0.8373], ["S", "2e", 0.9303, 0.25, 0.6885], ["S", "2e", 0.9487, 0.25, 0.0723], ["S", "4f", 0.4877, 0.5042, 0.8062]], "relaxed_in": "r²SCAN+rVV10", "starting_structure": "a calculated one from the Alexandria database"}, "ground_state": {"method": "r²SCAN+rVV10", "program": "dft", "energy_above_hull_meV_per_atom": 33, "magnetic_order": "none"}, "notes_on_the_results": {"notes": ["Every transition is moved up by 0.65 eV, which makes the least direct gap 3.11 eV, as in HSE06. That is also its band gap, to within 0.02 eV.", "The transition across r²SCAN+rVV10's least direct gap, at a point near k = (0.38, 0, −0.07), is forbidden or nearly so: its Kane energy 2|p|²/m is under 0.01 eV. The first transition at that point whose mean Kane energy is 1 eV or more lies 0.77 eV higher.", "Some polarisation reaches 1 per μm at 3.22 eV, and at 3.48 eV all of them do, a spread of 0.26 eV. The first polarisation lies along b and the last at 46° from c, 90° apart.", "Up to 10 eV, the mean ε₂, smoothed by 0.1 eV, has peaks of 7.4 at 4.8 eV and 5.3 at 5.9 eV.", "Sunlight (AM1.5G) offers 1.4 mA/cm² above the band gap of 3.09 eV, of which a film 500 nm thick on a mirror, with no reflection at its front, absorbs 1.0. With only the radiative loss of a perfect absorber with that gap, a film's efficiency would be 2.6%."]}, "run_times": {"this_property": ["HSE06 single point with band energies (14 atoms, 24 k-points, bands at 7 k-points): 19 s on 16 vCPUs (Intel Xeon).", "r²SCAN+rVV10 single point with independent-particle optics (14 atoms, 54 k-points, 146 bands, k·p interpolation between the k-points): 2.2 min on 4 vCPUs (Intel Xeon).", "r²SCAN+rVV10 single point with independent-particle optics (14 atoms, 54 k-points, 1 k-point for the optics, 46 empty bands): 69 s on 4 vCPUs (Intel Xeon).", "Together these used 19 vCPU-minutes."]}}